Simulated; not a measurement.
{"formula": "Hf2Ta4Ge3C3", "space_group": "C2/c", "property": "electric field gradients and quadrupole couplings", "method": {"name": "r²SCAN", "program": "dft", "known_error": "In our tests on 74 crystals, 83 quadrupole couplings of various elements lay typically 10% from the measured ones, and within 25% four times in five, though small ones can be far off."}, "notes": ["The gradients are for atoms at rest. Vzz is the tensor's principal value of largest size. A coupling is the size of eQVzz/h, for the isotope's tabulated quadrupole moment Q (Stone, IAEA, INDC(NDS)-0833, 2021). A site's number counts its element's sites in the structure's order.", "Spin–orbit coupling is left out, which can move the gradients at and beside Hf and Ta. In our tests it moved some heavy elements' by next to nothing, and Bi's in Bi₂Se₃ by over half."], "caution": "Some of these results are doubtful; see the notes after them.", "structure": {"cell": {"a": 9.693, "b": 5.596, "c": 13.331, "beta": 104.05}, "sites": [["Hf", "8f", 0.0485, 0.0818, 0.8998], ["Ta", "8f", 0.1132, 0.414, 0.0897], ["Ta", "8f", 0.2216, 0.4181, 0.4103], ["Ge", "4e", 0, 0.5594, 0.25], ["Ge", "8f", 0.1786, 0.0945, 0.2506], ["C", "4c", 0.25, 0.25, 0], ["C", "8f", 0.0835, 0.2503, 0.5]], "relaxed_in": "r²SCAN", "starting_structure": "a calculated one from the Open Quantum Materials Database"}, "values": {"sites": {"Hf": {"Vzz_1e21_V_per_m2": -2.18, "asymmetry": 0.95, "isotope": "177Hf", "quadrupole_coupling_size_MHz": 177, "highest_NQR_line_MHz": 34.3}, "Ta1": {"Vzz_1e21_V_per_m2": 3.93, "asymmetry": 0.74, "isotope": "181Ta", "quadrupole_coupling_size_MHz": 301, "highest_NQR_line_MHz": 60.7}, "Ta2": {"Vzz_1e21_V_per_m2": 3.77, "asymmetry": 0.82, "isotope": "181Ta", "quadrupole_coupling_size_MHz": 289, "highest_NQR_line_MHz": 57.5}, "Ge1": {"Vzz_1e21_V_per_m2": -15.0, "asymmetry": 0.04, "Vzz_axis": "at 41° to its shortest bond (to Ta)", "isotope": "73Ge", "quadrupole_coupling_size_MHz": 71.2, "highest_NQR_line_MHz": 11.9}, "Ge2": {"Vzz_1e21_V_per_m2": -14.6, "asymmetry": 0.02, "Vzz_axis": "at 41° to its shortest bond (to Ta)", "isotope": "73Ge", "quadrupole_coupling_size_MHz": 69.1, "highest_NQR_line_MHz": 11.5}, "C1": {"Vzz_1e21_V_per_m2": 0.3, "asymmetry": 0.03}, "C2": {"Vzz_1e21_V_per_m2": 0.21, "asymmetry": 0.83}}}, "ground_state": {"method": "r²SCAN", "program": "dft", "energy_above_hull_meV_per_atom": 30, "magnetic_order": "none"}, "notes_on_the_results": {"notes": ["By Löwdin's projections, Ge1's p orbital along the axis of Vzz holds 1.18 electrons, and the two across it 0.88 each on average; Ge2's p orbital along the axis of Vzz holds 1.17 electrons, and the two across it 0.89 each on average. These counts move charge from anions to cations, so they compare only between sites with like neighbours, and to about 0.03 electron. In our tests such counts followed large changes of a gradient, but not always those of about 10%.", "At Hf, Ta1, Ta2, C1 and C2, a coarser mesh of k-points may change the gradient by up to a quarter, or by 0.04 × 10²¹ V/m² where it is small.", "Where the asymmetry is near 1, Vzz's sign and axis say little."]}, "run_times": {"this_property": ["r²SCAN single point with electric field gradients, 2 runs (24 atoms): 43 s (288 k-points) and 85 s (576 k-points) on 16 vCPUs (Intel Xeon).", "r²SCAN single point (24 atoms, 240 k-points): 3.0 min on 16 vCPUs (Intel Xeon).", "Together these used 82 vCPU-minutes."]}}